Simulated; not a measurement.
{"formula": "CsYCdS3", "space_group": "Cmcm", "property": "band gap", "method": {"name": "HSE06, without phonons or spin–orbit coupling, but for the values that name the coupling", "program": "dft", "known_error": "In our tests on 150 semiconductors to which it gave 1 to 4 eV, HSE06 missed the measured gap by 0.3 eV on average, and was up to about 1 eV too narrow in ionic ones."}, "notes": ["Coordinates of k are in the reciprocal axes of the conventional cell."], "structure": {"cell": {"a": 4.114, "b": 15.322, "c": 10.725}, "sites": [["Cs", "4c", 0, 0.2615, 0.25], ["Y", "4a", 0, 0, 0], ["Cd", "4c", 0, 0.5452, 0.25], ["S", "4c", 0, 0.9456, 0.25], ["S", "8f", 0, 0.3821, 0.544]], "relaxed_in": "r²SCAN+rVV10", "starting_structure": "a calculated one from the Alexandria database"}, "values": {"band_gap_eV": 3.77, "gap_type": "indirect", "valence_top_at": "Γ", "conduction_bottom_at": "zone-boundary point k = (0, 1, 0)", "least_direct_gap_eV": 3.84, "least_direct_gap_at": "Γ", "band_gap_with_spin_orbit_eV": 3.73}, "ground_state": {"method": "r²SCAN+rVV10", "program": "dft", "energy_above_hull_meV_per_atom": 15, "band_gap_eV": 3.15, "magnetic_order": "none"}, "notes_on_the_results": {"notes": ["The gap with spin–orbit coupling is HSE06's, less the 0.04 eV that the coupling takes from the gap in r²SCAN on this structure."]}, "run_times": {"this_property": ["HSE06 single point with band energies (12 atoms, 20 k-points, bands at 5 k-points): 9 s on 16 vCPUs (AMD EPYC).", "r²SCAN single point, 2 runs (12 atoms): 9 s (48 k-points) and 14 s (120 k-points) on 4 vCPUs (Intel Xeon).", "r²SCAN single point with band energies (12 atoms, 48 k-points, bands at 52 k-points): 10 s on 16 vCPUs (Intel Xeon).", "r²SCAN single point with band energies (12 atoms, 48 k-points, bands at 8 k-points): 11 s on 4 vCPUs (Intel Xeon).", "r²SCAN+SOC single point with band energies (12 atoms, 48 k-points, with a search for the band edges over many further k-points): 19 s on 16 vCPUs (Intel Xeon).", "Together these used 12 vCPU-minutes.", "Of these, the runs added for a study of the band edges with spin–orbit coupling (methods run: r²SCAN, r²SCAN+SOC) used 10 vCPU-minutes.", "A calculation may also rest on runs that weren't added for it."]}}